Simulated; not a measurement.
{"formula": "MgIrAgZn", "space_group": "F-43m", "property": "Bader charges", "method": {"name": "r²SCAN, with Bader's analysis of the density", "program": "our DFT code", "known_error": "In our tests on over 100 crystals, our DFT code's and VASP's mean charges of an element differed by 0.01 e in the median, and by about 0.3 e at most, in perchlorates, where our DFT code's match a calculation with all the electrons."}, "notes": ["A Bader charge is not an oxidation state: in a salt it's usually smaller, and in an alloy it also counts how the atoms share the space.", "Our own script averages the atoms' charges, and gives any maximum of the density on a bond between two like atoms of a non-metal or metalloid to those atoms.", "Electrons between the atoms, as in an electride, count as an atom's unless the density has a maximum there.", "The values leave out spin–orbit coupling."], "structure": {"cell": {"a": 6.223}, "sites": [["Mg", "4a", 0, 0, 0], ["Ir", "4c", 0.25, 0.25, 0.25], ["Ag", "4d", 0.75, 0.75, 0.75], ["Zn", "4b", 0.5, 0.5, 0.5]], "relaxed_in": "r²SCAN", "starting_structure": "a calculated one from the Alexandria database"}, "values": {"mean_charges_e": {"Mg": 1.61, "Ir": -1.57, "Ag": -0.42, "Zn": 0.39}, "mean_basin_volumes_Å3": {"Mg": 5.1, "Ir": 24.8, "Ag": 18.3, "Zn": 12.0}}, "ground_state": {"method": "r²SCAN", "program": "our DFT code", "energy_above_hull_meV_per_atom": 78, "magnetic_order": "none"}, "run_times": {"this_property": ["Our DFT code, r²SCAN single point with Bader charges (4 atoms, 15×15×15 k-mesh): 23 s on 4 vCPUs (Intel Xeon)."]}}